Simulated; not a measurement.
{"formula": "Rh3Pt2B2", "space_group": "C2/m", "property": "plasma frequency and Fermi velocity", "method": {"name": "r²SCAN", "program": "The DFT code and BoltzTraP2 26.3.1", "known_error": "In our tests on 28 metals, its plasma frequencies missed the measured ones by 13% in the median and were mostly too high, most of all in the magnets Fe and FeSn, at 1.7 and 2.6 times the measured."}, "notes": ["BoltzTraP2 interpolated the bands from 5194 irreducible k-points. The sums over the Fermi surface are at 300 K, without spin–orbit coupling. The plasma frequency is Drude's, unscreened. All electrons are taken to have one mean free path λ, which isn't calculated. Correlations that make electrons heavier are left out.", "These are the figures of the magnetic order that is given, and can change much with that order."], "caution": "The crystal's structure or ground state is in some doubt; see the notes after the results.", "values": {"plasma_frequency_eV": 4.29, "rms_fermi_velocity_1e5_m_per_s": 3.21, "resistivity_times_mean_free_path_1e-16_ohm_m2": 9.84, "lowest_plasma_frequency_eV": 3.23, "highest_plasma_frequency_eV": 5.51, "resistivity_times_mean_free_path_along_best_axis_1e-16_ohm_m2": 6.35, "resistivity_times_mean_free_path_along_worst_axis_1e-16_ohm_m2": 15.7, "spin_polarisation_of_current_percent": 9}, "structure": {"cell": {"a": 9.04, "b": 2.822, "c": 7.193, "beta": 110.36}, "sites": [["Rh", "2a", 0, 0, 0], ["Rh", "4i", 0.1089, 0, 0.4123], ["Pt", "4i", 0.3261, 0, 0.2094], ["B", "4i", 0.3484, 0, 0.7753]], "relaxed_in": "r²SCAN", "starting_structure": "a calculated one from the Alexandria database"}, "ground_state": {"method": "r²SCAN", "program": "dft", "energy_above_hull_meV_per_atom": 98, "magnetic_order": "ferromagnetic", "kind_of_order_is_decided_in_this_method": false}, "notes_on_the_results": {"notes": ["The plasma frequency is 5.51 eV along b, 3.81 at 7° from the normal to the bc plane and 3.23 at 7° from c, with a root mean square of 4.29.", "The resistivity times λ is 6.35 × 10⁻¹⁶ Ω m² along b, 11.9 at 2° from the normal to the bc plane and 15.7 at 2° from c, with a harmonic mean of 9.84.", "The mean plasma frequency is 3.16 eV for the majority spin and 2.90 eV for the minority spin, which add in squares. In these sums the two spins have 0.37 and 0.47 states per eV and atom, with root-mean-square velocities of 3.57 and 2.90 × 10⁵ m/s. With one relaxation time, the current's spin polarisation is 9%, in favour of the majority spin.", "The remaining notes are on the crystal's structure and ground state.", "The magnetic order is undecided, since the lowest states are too close to rank with confidence. DFT often gives a metal weak moments that the real one lacks, so this one's may not be real.", "The moments vanish in a run with spin–orbit coupling, so the magnetic order that is given may exist only without it."]}, "run_times": {"this_property": ["r²SCAN single point with band energies, 15 runs (7 atoms, 1,152 k-points, spin-polarised): from 20 s to 33 s (both of those: bands at 583 k-points) on 16 vCPUs, summing to 6.3 min.", "BoltzTraP2, band interpolation and Boltzmann transport, 3 runs (7 atoms, 17 bands): from 7 s (238 irreducible k-points) to 24 s (1,748 irreducible k-points) on 4 vCPUs (Intel Xeon), summing to 41 s.", "BoltzTraP2, band interpolation and Boltzmann transport (7 atoms, 17 bands, 5,194 irreducible k-points): 72 s on 32 vCPUs (Intel Xeon).", "Together these used 2.4 vCPU-hours."]}}